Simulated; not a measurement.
{"material": "amorphous Si₅₉Al₄₁ oxynitride with 47% N", "nominal_atomic_percent": {"Al": 16.71, "N": 27.84, "O": 31.4, "Si": 24.05}, "how_its_cells_were_made": "The learned potential PET-MAD-S 1.6 cooled 6 melts of about 101 atoms (starting temperature 3800 to 4300 K) at 85 to 94 K/ps, with its pressure corrected to DFT's, to 45% of their starting temperature, and then to 300 K in a few ps. VASP, in r²SCAN+rVV10 without spin, then relaxed each glass's atoms and volume at 0 K. Springs kept the hot anions from pairing. So fast a quench leaves more disorder than a real glass has, and the composition may really crystallise or unmix.", "cell": "Number 3 of 6. One cell's values scatter about the glass's.", "atoms_in_the_cell": {"Al": 17, "N": 29, "O": 32, "Si": 25}, "structure": {"method": "A learned potential's quench, last relaxed in r²SCAN+rVV10 by our DFT code.", "cubic_cell_side_angstrom": 10.525, "positions_angstrom": {"Al": [[4.87, 0.02, 9.06], [8.2, 5.76, 8.8], [0.51, 6.84, 10.04], [6.56, 5.33, 6.89], [3.02, 8.13, 1.37], [5.04, 0.89, 1.13], [7.9, 9.95, 3.89], [3.43, 7.64, 9.39], [10.08, 8.28, 5.54], [7.13, 9.16, 0.55], [5.24, 3.31, 9.92], [9.48, 5.65, 5.95], [2.75, 9.22, 6.86], [4.67, 9.47, 3.74], [2.07, 6.37, 6.62], [7.22, 7.11, 4.28], [10.26, 8.59, 2.48]], "N": [[1.96, 3.08, 9.21], [6.73, 3.84, 3.68], [4.2, 1.6, 10.06], [0.15, 5.27, 0.52], [2.8, 9.1, 10.41], [2.96, 1.12, 5.37], [4.27, 0.39, 2.74], [2.83, 4.72, 1.34], [9.48, 9.27, 7.09], [5.78, 6.58, 5.49], [0.23, 8.68, 9.68], [7.73, 9.93, 2.06], [2.95, 6.74, 5.04], [6.39, 8.78, 4.21], [1.12, 2.36, 1.41], [8.39, 1.48, 7.7], [5.57, 1.0, 7.46], [3.19, 0.22, 7.9], [6.55, 6.35, 8.41], [6.37, 3.54, 6.48], [5.54, 4.31, 1.01], [6.59, 1.86, 1.55], [6.89, 2.89, 9.14], [4.37, 9.46, 5.74], [9.64, 3.03, 9.95], [0.61, 9.97, 1.59], [8.44, 3.86, 1.9], [1.51, 9.22, 5.41], [1.2, 0.82, 9.74]], "O": [[9.34, 1.42, 2.37], [8.61, 7.08, 5.33], [3.19, 2.82, 3.21], [6.73, 8.7, 7.0], [0.74, 7.55, 3.59], [8.44, 5.04, 7.21], [4.67, 6.09, 2.96], [3.25, 8.49, 3.11], [2.79, 7.69, 7.65], [9.34, 7.54, 1.4], [8.14, 0.45, 5.29], [5.0, 8.57, 8.84], [1.01, 1.0, 3.73], [4.25, 4.45, 9.02], [6.73, 7.5, 0.94], [9.45, 9.1, 4.01], [8.19, 5.49, 0.07], [9.33, 4.54, 4.62], [8.42, 0.77, 10.41], [4.39, 4.38, 4.95], [7.79, 8.7, 9.32], [5.76, 10.14, 0.08], [2.14, 6.1, 9.41], [9.58, 6.85, 8.75], [1.53, 7.16, 1.32], [2.34, 4.81, 7.21], [1.07, 4.62, 2.98], [7.82, 6.12, 2.91], [0.14, 0.94, 6.19], [4.12, 6.9, 0.58], [0.36, 6.69, 6.25], [5.19, 1.87, 4.72]], "Si": [[0.75, 2.42, 10.22], [3.79, 1.51, 3.9], [9.47, 8.55, 8.62], [4.24, 0.64, 6.5], [1.21, 9.8, 10.48], [8.04, 0.94, 1.5], [2.66, 4.59, 8.77], [4.36, 5.46, 1.43], [2.12, 7.99, 4.27], [6.76, 2.23, 7.52], [1.35, 5.57, 1.65], [5.74, 8.41, 5.79], [9.13, 0.4, 6.59], [4.37, 5.94, 4.57], [6.66, 3.46, 1.96], [2.09, 3.47, 2.28], [5.71, 3.4, 4.97], [1.34, 0.47, 5.21], [8.01, 6.67, 1.31], [0.39, 1.01, 2.24], [6.48, 7.99, 8.44], [9.35, 4.28, 0.55], [2.7, 1.45, 9.15], [8.29, 4.46, 3.45], [8.37, 2.02, 9.33]]}}, "density": {"method": "The volume that VASP's r²SCAN+rVV10 gave after the learned potential's quench.", "known_error": "It was 4% from the measured density (root mean square) in 45 oxide glasses and dense films.", "g_per_cm3": 2.96}, "thermal_conductivity": {"method": "Calculated by the harmonic theory of Allen and Feldman, in r²SCAN+rVV10 without spin, by our plane-wave PAW DFT code. That relaxed the cell's atoms again at its volume, to 0.003 eV/Å, and found its force constants by perturbation theory, at 500 eV and Γ. They were interpolated to 4×4×4 wavevectors, with the long-ranged forces of the Born charges. A mode's diffusivity sums its couplings to the others by the heat flux, and we gave that sum's delta function a Gaussian's standard deviation of 1.6 meV, which is four spacings of the lower half of the modes. The modes have Bose–Einstein statistics, and the structure is frozen at every temperature. Anharmonicity, the long free paths of sound waves, any electrons' heat and a film's interfaces are left out.", "known_error": "It usually reads low, and it failed its check on films. For about 55 bulk oxide glasses at room temperature, it gave a median 0.8 of the measured value, and 0.65 to 1.1 for eight in ten. About a quarter of those were measured as diffusivities, which we multiplied by our own heat capacities. For 19 oxide and nitride films the median was 0.8 too, but that range was 0.5 to 1.6, and it predicted the changes between one laboratory's films no better than assuming none. In–Zn and In–Ga–Zn oxides read 0.45 to 0.75, and no oxide of Hf or Zr could be checked. Other temperatures are nearly unchecked, and the cold values can be much lower still, as Si₃N₄'s was at 100 K.", "cautions": ["Some of these results are doubtful; see the notes after them."], "at_300_k_w_per_m_k": 1.31, "along_x_y_and_z_at_300_k_w_per_m_k": [1.26, 1.24, 1.44], "by_temperature_w_per_m_k": {"100 K": 0.504, "150 K": 0.799, "200 K": 1.02, "250 K": 1.19, "300 K": 1.31, "400 K": 1.48, "500 K": 1.58, "600 K": 1.64}, "notes_on_the_results": {"cautions": ["In this cell, halving or doubling the Gaussian changes the value at 100 K by 13%."]}}, "dielectric_response": {"method": "Perturbation theory in r²SCAN+rVV10 by our DFT code, on a shifted 2×2×2 mesh, with the ions' part from the harmonic modes at Γ. One soft mode can dominate that part in a cell.", "known_error": "These weren't themselves checked against measurements. In 356 oxide cells both constants were a median 2% above those of a method in VASP, whose static constant erred by about 25% against measured oxides. That one was 1.6 to 1.8 times too high for five of nine films with much La or Zr, and only 0.4 to 0.6 of the four highest measured constants, those of Nb₂O₅, SrTa₂O₆, LaLuO₃ and a bismuth borate.", "electronic_dielectric_constant": 3.31, "static_dielectric_constant": 7.9, "mean_born_charges_e": {"Al": 2.8, "N": -2.27, "O": -1.92, "Si": 3.18}}, "run_times": ["r²SCAN+rVV10 relaxation, perturbation theory with a field and Allen–Feldman sums in our DFT code (103 atoms): 354 s on 16 vCPUs (AMD EPYC)."]}